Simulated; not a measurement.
{"material": "amorphous Si₇₉B₂₁ oxide", "nominal_atomic_percent": {"B": 7.25, "O": 65.46, "Si": 27.29}, "how_its_cells_were_made": "The learned potential PET-MAD-S 1.6 cooled 6 melts of about 100 atoms (starting temperature 4300 to 4500 K) at 120 K/ps, with its pressure corrected to DFT's, to 45% of their starting temperature, and then to 300 K in a few ps. VASP, in r²SCAN+rVV10 without spin, then relaxed each glass's atoms and volume at 0 K. Springs kept the hot anions from pairing. So fast a quench leaves more disorder than a real glass has, and the composition may really crystallise or unmix.", "caution": "Some of these results are doubtful; see the notes after them.", "cell": "Number 3 of 6. One cell's values scatter about the glass's.", "atoms_in_the_cell": {"B": 8, "O": 66, "Si": 27}, "structure": {"method": "A learned potential's quench, last relaxed in r²SCAN+rVV10 by our DFT code.", "cubic_cell_side_angstrom": 11.28, "positions_angstrom": {"B": [[2.95, 2.97, 2.64], [0.01, 3.96, 6.89], [2.14, 11.13, 9.13], [8.96, 1.27, 9.18], [11.01, 0.0, 4.62], [4.69, 0.78, 5.64], [5.95, 8.55, 8.14], [8.41, 3.73, 9.57]], "O": [[10.5, 3.4, 3.84], [4.04, 11.13, 4.89], [0.48, 5.18, 6.5], [4.97, 11.03, 2.16], [10.18, 1.34, 8.56], [10.97, 10.07, 5.27], [0.58, 5.3, 2.43], [2.12, 10.01, 6.27], [6.3, 3.84, 4.18], [1.59, 2.96, 2.8], [7.51, 10.42, 2.22], [4.34, 1.03, 6.94], [10.53, 1.11, 5.24], [5.75, 1.45, 5.11], [6.24, 9.77, 8.72], [11.18, 8.8, 10.33], [0.44, 9.37, 1.63], [7.5, 4.59, 9.02], [8.41, 0.04, 9.42], [8.27, 2.32, 4.89], [6.49, 0.82, 0.34], [5.1, 5.59, 8.3], [1.52, 0.88, 8.6], [5.23, 6.15, 4.92], [0.71, 3.21, 7.8], [6.84, 0.78, 7.54], [8.21, 2.38, 9.47], [3.79, 5.1, 11.17], [0.8, 7.74, 5.99], [0.56, 5.03, 11.08], [3.68, 4.03, 2.2], [3.6, 1.8, 2.91], [8.79, 8.36, 3.24], [0.37, 2.53, 10.31], [10.63, 3.27, 1.28], [8.34, 9.91, 7.18], [7.05, 5.1, 6.47], [9.24, 9.21, 0.76], [0.1, 9.48, 7.83], [2.07, 6.9, 0.77], [5.74, 5.61, 1.59], [4.87, 7.77, 2.86], [9.44, 7.88, 8.51], [6.85, 1.63, 2.77], [8.94, 7.74, 5.87], [0.25, 0.08, 3.36], [7.76, 6.08, 4.16], [7.0, 7.95, 1.32], [4.67, 8.15, 7.98], [10.71, 7.08, 0.97], [3.08, 6.9, 9.53], [2.27, 11.15, 1.65], [5.75, 3.2, 7.51], [6.97, 7.75, 7.69], [4.03, 8.51, 5.21], [0.58, 6.96, 8.46], [6.63, 8.37, 4.73], [2.73, 10.19, 9.62], [2.81, 6.37, 7.07], [5.17, 1.61, 9.44], [10.13, 3.46, 6.37], [3.88, 1.34, 0.35], [9.51, 4.19, 10.25], [2.19, 9.58, 3.69], [4.58, 7.59, 0.29], [5.59, 3.28, 0.31]], "Si": [[6.35, 4.65, 7.86], [6.48, 0.32, 1.89], [8.45, 8.3, 7.31], [0.35, 1.99, 8.8], [5.17, 7.7, 4.44], [8.12, 8.97, 1.88], [3.35, 6.66, 11.08], [8.08, 7.64, 4.5], [3.94, 6.72, 8.19], [5.31, 1.78, 11.02], [3.66, 0.63, 1.79], [10.87, 3.74, 11.03], [5.57, 7.23, 1.51], [5.52, 1.67, 7.88], [9.85, 2.57, 5.05], [10.73, 8.65, 0.59], [6.58, 5.24, 4.93], [3.11, 9.82, 5.01], [7.45, 10.75, 8.24], [10.98, 8.27, 8.83], [6.79, 2.3, 4.24], [1.27, 10.33, 2.6], [0.19, 3.73, 2.61], [1.19, 6.53, 7.02], [0.65, 9.32, 6.32], [4.73, 4.45, 1.03], [0.69, 6.09, 1.02]]}}, "density": {"method": "The volume that VASP's r²SCAN+rVV10 gave after the learned potential's quench.", "known_error": "It was 4% from the measured density (root mean square) in 45 oxide glasses and dense films.", "g_per_cm3": 2.2}, "thermal_conductivity": {"method": "Calculated by the harmonic theory of Allen and Feldman, in r²SCAN+rVV10 without spin, by our plane-wave PAW DFT code. That relaxed the cell's atoms again at its volume, to 0.003 eV/Å, and found its force constants by perturbation theory, at 500 eV and Γ. They were interpolated to 4×4×4 wavevectors, with the long-ranged forces of the Born charges. A mode's diffusivity sums its couplings to the others by the heat flux, and we gave that sum's delta function a Gaussian's standard deviation of 1.6 meV, which is four spacings of the lower half of the modes. The modes have Bose–Einstein statistics, and the structure is frozen at every temperature. Anharmonicity, the long free paths of sound waves, any electrons' heat and a film's interfaces are left out.", "known_error": "It usually reads low, and it failed its check on films. For about 55 bulk oxide glasses at room temperature, it gave a median 0.8 of the measured value, and 0.65 to 1.1 for eight in ten. About a quarter of those were measured as diffusivities, which we multiplied by our own heat capacities. For 19 oxide and nitride films the median was 0.8 too, but that range was 0.5 to 1.6, and it predicted the changes between one laboratory's films no better than assuming none. In–Zn and In–Ga–Zn oxides read 0.45 to 0.75, and no oxide of Hf or Zr could be checked. Other temperatures are nearly unchecked, and the cold values can be much lower still, as Si₃N₄'s was at 100 K.", "at_300_k_w_per_m_k": 0.837, "along_x_y_and_z_at_300_k_w_per_m_k": [0.788, 0.932, 0.791], "by_temperature_w_per_m_k": {"100 K": 0.432, "150 K": 0.587, "200 K": 0.695, "250 K": 0.776, "300 K": 0.837, "400 K": 0.923, "500 K": 0.979, "600 K": 1.02}}, "dielectric_response": {"method": "Perturbation theory in r²SCAN+rVV10 by our DFT code, on a shifted 2×2×2 mesh, with the ions' part from the harmonic modes at Γ. One soft mode can dominate that part in a cell.", "known_error": "These weren't themselves checked against measurements. In 356 oxide cells both constants were a median 2% above those of a method in VASP, whose static constant erred by about 25% against measured oxides. That one was 1.6 to 1.8 times too high for five of nine films with much La or Zr, and only 0.4 to 0.6 of the four highest measured constants, those of Nb₂O₅, SrTa₂O₆, LaLuO₃ and a bismuth borate.", "electronic_dielectric_constant": 2.16, "static_dielectric_constant": 3.72, "mean_born_charges_e": {"B": 2.14, "O": -1.57, "Si": 3.21}}, "notes_on_the_results": {"caution": ["In this cell, as last relaxed in r²SCAN+rVV10 by our DFT code, boron has only two neighbours within 2 Å at 1 of 8 sites. The learned potential's fast quench often leaves such atoms, which a real glass needn't have. In r²SCAN+rVV10, cells with them typically have a harmonic mode at 1,800 to 2,100 cm⁻¹, which cells without them lack."]}, "run_times": ["r²SCAN+rVV10 relaxation, perturbation theory with a field and Allen–Feldman sums in our DFT code (101 atoms): 496 s on 16 vCPUs (AMD EPYC)."]}